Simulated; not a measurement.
{"formula": "LaZrNi10", "space_group": "Pmmm", "property": "orbital make-up of the electronic states", "method": {"name": "r²SCAN, with Löwdin's projections of the states", "program": "our DFT code", "known_error": "In our tests on 61 crystals, our DFT code and VASP agreed within 0.05 eV on a centre and 1 point on a share nine times in ten, but another choice of orbitals often changes a share by 10 to 60% of itself, and typically moves a centre by 0.1 eV, or by 0.3 for an early metal's d and 0.7 for a metal's p."}, "notes": ["Our DFT code projects the states on free atoms' orbitals, made orthogonal by Löwdin's method, and our own script averages over energy, so counts and shares are approximate.", "A shell's centre is the mean energy of the middle 80% of its filled states, over all its element's atoms, and its marks are the means around their 10% and 90% points. Its count includes its share of the bonds, so a formally empty shell has one too.", "Energies are from the Fermi level, and states are counted down to −12 eV, or −17 for La 5d and Zr 4d. A shell may have gaps between its marks, so its centre is a mean and needn't be a level. Weight in a distant band can pull a mark far out, and the centre too.", "Densities of states are of both spins, and are converged to about 5%, except beside narrow peaks and in dips. Those at the Fermi level are averaged over about 0.1 eV, so beside a steep edge they take in its tail.", "The rest of the states lies in shells that aren't named, such as most elements' outer s, or in no orbital, as between the atoms. Most metals' empty p shells aren't projected on, so their neighbours' counts and shares take in part of that weight.", "The d shell of La is wide enough to take in part of the neighbours' states, so its weight in the filled states and at the Fermi level can be too high.", "The f shell of La is empty in the free atom, so its count is mixed in from other states, and its weight in the filled states and at the Fermi level depends much on the projection.", "The remaining notes are on the crystal's structure and ground state.", "r²SCAN can give a metal moments that are too large, or that the real one lacks, and can choose the wrong order."], "structure": {"cell": {"a": 3.927, "b": 4.816, "c": 8.4}, "sites": [["La", "1a", 0, 0, 0], ["Zr", "1g", 0, 0.5, 0.5], ["Ni", "1d", 0.5, 0, 0.5], ["Ni", "1f", 0.5, 0.5, 0], ["Ni", "2q", 0, 0, 0.3429], ["Ni", "2r", 0, 0.5, 0.1809], ["Ni", "4v", 0.5, 0.2569, 0.2623]], "relaxed_in": "r²SCAN", "starting_structure": "a calculated one from the Alexandria database"}, "values": {"filled_shells": {"La 5d": {"electrons_per_atom": 2.6, "centre_eV": -2.88, "lower_mark_eV": -5.2, "upper_mark_eV": -0.9}, "La 4f": {"electrons_per_atom": 0.3, "centre_eV": -1.87, "lower_mark_eV": -3.7, "upper_mark_eV": -0.5}, "Zr 4d": {"electrons_per_atom": 3.0, "centre_eV": -2.87, "lower_mark_eV": -5.0, "upper_mark_eV": -0.7}, "Ni 3d": {"electrons_per_atom": 8.8, "centre_eV": -2.04, "lower_mark_eV": -3.7, "upper_mark_eV": -0.6}}, "states_at_the_fermi_level_per_eV_per_atom": 0.71, "mean_states_per_eV_per_atom_in_ranges_from_the_fermi_level": {"−1.5 to 0 eV": 2.02, "−0.3 to 0 eV": 0.78, "0 to 0.3 eV": 0.74, "0 to 1.5 eV": 0.68}, "shares_at_the_fermi_level_percent": {"Ni 3d": 78, "Zr 4d": 5, "La 5d": 3, "La 4f": 1, "the rest": 13}, "states_at_the_fermi_level_per_eV_per_atom_of_its_element": {"La 5d": 0.27, "La 4f": 0.05, "Zr 4d": 0.46, "Ni 3d": 0.66}}, "ground_state": {"method": "r²SCAN", "program": "our DFT code", "energy_above_hull_meV_per_atom": 20, "magnetic_order": "ferromagnetic"}, "notes_on_the_results": {"notes": ["Within 1.5 eV of the Fermi level the density of states, per eV and atom and averaged over about 0.1 eV, is highest (2.99) at −1.00 eV. Within 1.5 eV of the Fermi level it is lowest (0.48) at +0.70 eV."]}, "run_times": {"this_property": ["Our DFT code, r²SCAN single point with density of states (12 atoms, 360 k-points, 1,904-point k-mesh for the density of states, spin-polarised): 83 s on 16 vCPUs (AMD EPYC)."]}}